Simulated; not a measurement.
{"formula": "Pd4S", "space_group": "P-42_1c", "property": "dilute substitutional solute", "of": {"solute": "Si"}, "method": {"name": "r²SCAN supercell, relaxed in a fixed cell and corrected for its strain", "program": "dft", "known_error": "In pure non-magnetic metals, plain r²SCAN missed 22 measured heats of solution by 0.13 eV on average and up to 0.5, 32 changes of volume by 0.6 Å³ and up to 3.8, with transition metals' the worst, and 18 bindings with a vacancy by 0.07 eV and up to 0.2, and all three heats at saturation were 0.3 to 0.7 eV too high; no compound was checked."}, "notes": ["One atom of Si took the place of one of S or Pd in a supercell of 80 atoms that repeats every 11.2 Å, and the atoms were relaxed in the fixed cell. Each of two unlike sites was calculated."], "values": {"replaces": "S", "heat_of_solution_from_its_element_eV": -2.25, "chemical_potential_of_the_replaced_atom_for_that_heat_from_its_element_eV": -1.09, "heat_of_solution_at_saturation_eV": 0.23, "change_of_volume_Å3_per_solute_atom": -0.9}, "structure": {"cell": {"a": 5.15, "c": 5.617}, "sites": [["Pd", "8e", 0.1488, 0.2676, 0.3421], ["S", "2a", 0, 0, 0]], "relaxed_in": "r²SCAN", "starting_structure": "a calculated one from the Materials Project"}, "ground_state": {"method": "r²SCAN", "program": "dft", "energy_above_hull_meV_per_atom": 0, "magnetic_order": "none"}, "notes_on_the_results": {"notes": ["Its heat of solution on S is −2.25 eV, counted from Si (space group Fd-3m), so dissolving it gives off heat. That is for the growth of the host that favours the solute most, with a chemical potential, counted from the element at 0 K, of −1.09 eV for S, in equilibrium with elemental Pd. The heat would be −0.36 eV on Pd, in the growth that favours each. So those differences needn't be site preferences. The Si prefers the site of S to that of Pd by 1.89 eV where the host is grown poorest in S, and the site of S to that of Pd by 1.84 eV where it is poorest in Pd. At saturation the heat on S is 0.23 eV, with chemical potentials, counted from the elements at 0 K, of −2.44 eV for Si and −1.05 eV for S, in equilibrium with solid Pd₃S from the Materials Project and solid Pd₉Si₂ from the Materials Project. The higher the heat at saturation, the less dissolves.", "With the Si on S, relaxing moves the nearest atoms: 8 Pd by 0.01 Å inwards on average. The Si stays on the site, and as nearest neighbours has 8 Pd at 2.36 to 2.44 Å. By the cell's stress and the host's bulk modulus, each atom of Si would shrink the crystal by 0.9 Å³, or 6% of a mean atom's volume. This state has no moments, and no run started with one on the solute.", "On Pd the Si would change the volume by +6.1 Å³, and has 7 Pd at 2.40 to 2.92 Å and 2 S at 2.89 to 2.96 Å.", "No site between the atoms was calculated. Each cell was relaxed again after the Si had been pushed 0.3 Å off its place, so that no symmetry could hold it. That gained no more than 0.02 eV. A lower form may still have been missed. Zero-point motion and the entropy of vibrations are left out."]}, "run_times": {"this_property": ["Choice of a supercell: 3 s on 16 vCPUs (AMD EPYC).", "r²SCAN single point (10 atoms, 1,000 k-points): 41 s on 4 vCPUs (AMD EPYC).", "r²SCAN single point, 2 runs (10 atoms, 1,000 k-points): 34 to 40 s each on 4 vCPUs (AMD EPYC).", "r²SCAN single point, 4 runs (80 atoms): from 2.5 min to 8.0 min (both of those: 5×5×5 k-mesh) on 16 vCPUs (AMD EPYC), summing to 18 min.", "r²SCAN relaxation in a fixed cell, 6 runs (80 atoms, 3×3×3 k-mesh): from 69 s (4 steps) to 7.3 min (11 steps) on 16 vCPUs (AMD EPYC), summing to 20 min.", "Together these used 10 vCPU-hours.", "Its runs, timed or not, include those on the perfect crystal, but not any shared ones behind its elements' energies and its competing phases."]}}